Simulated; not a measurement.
{"formula": "CaAgAu2", "space_group": "Pmmn", "property": "orbital make-up of the electronic states", "method": {"name": "r²SCAN, with Löwdin's projections of the states", "program": "our DFT code", "known_error": "In our tests on 61 crystals, our DFT code and VASP agreed within 0.05 eV on a centre and 1 point on a share nine times in ten, but another choice of orbitals often changes a share by 10 to 60% of itself, and typically moves a centre by 0.1 eV, or by 0.3 for an early metal's d and 0.7 for a metal's p."}, "notes": ["Our DFT code projects the states on free atoms' orbitals, made orthogonal by Löwdin's method, and our own script averages over energy, so counts and shares are approximate.", "A shell's centre is the mean energy of the middle 80% of its filled states, over all its element's atoms, and its marks are the means around their 10% and 90% points. Its count includes its share of the bonds, so a formally empty shell has one too.", "Energies are from the Fermi level, and states are counted down to −12 eV. A shell may have gaps between its marks, so its centre is a mean and needn't be a level. Weight in a distant band can pull a mark far out, and the centre too.", "Densities of states are of both spins, and are converged to about 5%, except beside narrow peaks and in dips. Those at the Fermi level are averaged over about 0.1 eV, so beside a steep edge they take in its tail.", "The empty d shell of Ca is projected on for the shares, and not for the counts.", "The d shell of Ca is wide enough to take in part of the neighbours' states, so its weight at the Fermi level can be too high.", "These states are calculated without spin–orbit coupling, which would split Au 5d."], "caution": "Some of these results are doubtful; see the notes after them.", "values": {"filled_shells": {"Ag 4d": {"electrons_per_atom": 9.9, "centre_eV": -4.66, "lower_mark_eV": -5.7, "upper_mark_eV": -3.3}, "Au 5d": {"electrons_per_atom": 9.8, "centre_eV": -4.35, "lower_mark_eV": -5.6, "upper_mark_eV": -3.2}}, "states_at_the_fermi_level_per_eV_per_atom": 0.28, "mean_states_per_eV_per_atom_in_ranges_from_the_fermi_level": {"−1.5 to 0 eV": 0.29, "−0.3 to 0 eV": 0.29, "0 to 0.3 eV": 0.27, "0 to 1.5 eV": 0.35}, "shares_at_the_fermi_level_percent": {"Ca 3d": 29, "Au 5d": 9, "Ag 4d": 3, "the rest": 60}, "states_at_the_fermi_level_per_eV_per_atom_of_its_element": {"Ca 3d": 0.33, "Ag 4d": 0.029, "Au 5d": 0.049}}, "structure": {"origin_choice": 2, "cell": {"a": 4.882, "b": 6.426, "c": 5.146}, "sites": [["Ca", "2a", 0.25, 0.25, 0.1826], ["Ag", "2b", 0.25, 0.75, 0.2097], ["Au", "4e", 0.25, 0.0039, 0.6835]], "relaxed_in": "r²SCAN", "starting_structure": "a calculated one from the Alexandria database"}, "ground_state": {"method": "r²SCAN", "program": "our DFT code", "energy_above_hull_meV_per_atom": 63, "magnetic_order": "none"}, "notes_on_the_results": {"notes": ["Within 1.5 eV of the Fermi level the density of states, per eV and atom and averaged over about 0.1 eV, is highest (0.41) at +1.15 eV. Within 1.5 eV of the Fermi level it is lowest (0.24) at −0.60 eV.", "The rest of the states lies in shells that aren't named, such as most elements' outer s, or in no orbital, as between the atoms. At the Fermi level it is so large that the named shells are a poor description. Most metals' empty p shells aren't projected on, so their neighbours' counts and shares take in part of that weight."]}, "run_times": {"this_property": ["Our DFT code, r²SCAN single point with density of states, 2 runs (8 atoms, 294 k-points, 1,820-point k-mesh for the density of states): 22 to 24 s each on 16 vCPUs (AMD EPYC).", "Of these, the runs added for the analysis of the shells (methods run: r²SCAN) used 6.4 vCPU-minutes.", "Of these, the runs added for the analysis of the Fermi level (methods run: r²SCAN) used 5.9 vCPU-minutes.", "A calculation may also rest on runs that weren't added for it."]}}